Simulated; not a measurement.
{"formula": "Ru2Rh6Pt", "space_group": "C2/m", "property": "optical response and colour of a metal", "method": {"name": "r²SCAN", "program": "dft", "known_error": "In our tests on 21 metals, its reflectance near 633 nm missed the measured one by 4 percentage points in the median, but by 19 to 28 in copper, TiN and AuAl₂, and in an earlier test by 38 in VN."}, "notes": ["The spectrum is that of independent particles, without local fields or spin–orbit coupling. The free electrons' damping isn't calculated, but taken as 0.1 eV. The transitions between bands are smeared by 0.1 eV, and their lifetimes, which would smooth peaks and dips, are left out.", "A reflectance is a flat surface's at normal incidence, and the colour is that of its mirror reflection in daylight. They and ε are means over polarisations. The film is free-standing and has that mean ε, and the sunlight is AM1.5G. The sphere is far smaller than the wavelength, and a value for a range is a mean over photon energy. The dip is the lowest clear local minimum from 390 to 750 nm, and its place is only rough.", "The lowest plasmon is taken as the first energy at which ε₁ rises through zero with an ε₂ under 2, or under 5 if that zero is sharp. The strongest peak of energy loss can lie far higher. Over 8 eV ε₁ often grazes zero, so the plasmon can be many eV wide, and another zero could have counted. Its energy hasn't been tested against measurement."], "values": {"unscreened_plasma_energy_of_free_electrons_eV": 6.51, "least_unscreened_plasma_energy_over_polarisations_eV": 5.97, "polarisation_of_plasmon_and_onset": "in the direction in which the crystal conducts best", "lowest_plasmon_eV": 9.16, "interband_onset_eV": null, "reflectance_percent": {"450 nm": 78, "550 nm": 80, "633 nm": 81, "650 nm": 81}, "permittivity_at_633_nm": {"ε1": -36, "ε2": 37}, "dip_in_reflectance": {"wavelength_nm": 390, "reflectance_percent": 75}, "interband_ε2": {"0.5 eV": 278, "0.75 eV": 128, "1 eV": 78, "1.25 eV": 63, "1.5 eV": 52, "2 eV": 35, "3 eV": 17, "5 eV": 3.9}, "plasmonic_quality_−ε1/ε2_at_633_nm": 0.97, "colour_CIELAB": {"L*": 92, "a*": -1, "b*": 2, "C*": 2}, "sunlight_absorbed_by_an_opaque_piece_percent": 17, "daylight_through_a_10_nm_film_percent": 9, "width_of_hyperbolic_range_eV": 0.0, "absorption_of_a_small_sphere_in_water_um2_per_um3": {"400 to 700 nm": 6.1, "700 to 1350 nm": 1.4}, "mean_interband_ε2_from_800_to_2500_nm": 102}, "structure": {"cell": {"a": 8.535, "b": 3.805, "c": 8.081, "beta": 108.47}, "sites": [["Ru", "4i", 0.3294, 0, 0.7731], ["Rh", "4i", 0.0012, 0, 0.6668], ["Rh", "4i", 0.3303, 0, 0.4459], ["Rh", "4i", 0.3327, 0, 0.1118], ["Pt", "2a", 0, 0, 0]], "relaxed_in": "r²SCAN", "starting_structure": "a calculated one from the Alexandria database"}, "ground_state": {"method": "r²SCAN", "program": "dft", "energy_above_hull_meV_per_atom": 23, "magnetic_order": "none"}, "notes_on_the_results": {"notes": ["The free electrons' plasma energy is 6.51 eV (6.8 at 31° from a, 6.8 along b and 6.0 at 13° from c). The plasmon is given for light polarised in the direction in which the crystal conducts best. With the transitions between bands, the lowest plasmon lies at 9.16 eV, where that polarisation's ε₁ rises through zero and ε₂, with the free electrons' part, is 1.6.", "For light polarised in the direction in which the crystal conducts best, the ε₂ of the transitions between bands is already over 1 at 0.3 eV, the lowest energy that is looked at, so no onset is given. A clear window, in which it stays under 1 just above the plasmon, is looked for only where the plasmon lies under 5 eV.", "The absorption of a small sphere of it in water has no strong, clear peak between 0.5 and 5 eV, but rises to 74 μm² per μm³ by 5 eV. The sphere's plasmon needs ε₁ near −3.5 and a small ε₂."]}, "run_times": {"this_property": ["r²SCAN single point with independent-particle optics (9 atoms, 540 k-points, 163 bands, k·p interpolation between the k-points): 5.4 min on 4 vCPUs (AMD EPYC)."]}}